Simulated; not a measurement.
{"formula": "Al2S3", "space_group": "I4_1/amd", "property": "Raman spectrum", "method": {"name": "harmonic modes at Γ, from force constants, Born charges and Raman tensors by perturbation theory in r²SCAN, with Placzek's formula for a powder's areas at 532 nm and 300 K, off resonance", "program": "The DFT code, with our own scripts for the modes, their symmetries and their areas", "known_error": "In our tests on 40 insulators, half of 110 measured Raman lines were met within 1.4%, and nine in ten within 7%; the line of largest area was the one that is measured strongest in 8 of 10 crystals (whose spectra we took from memory), and no efficiency was set against a measured one."}, "notes": ["Strongest means of largest area. Widths aren't calculated, and a narrow line may stand taller.", "Only a few kinds of bond are examined in naming a mode's motion, so it may also stretch others.", "The remaining notes are on the crystal's structure and ground state.", "The gap in r²SCAN is typically 20 to 30% too narrow, by our tests."], "caution": "Some of these results are doubtful; see the notes after them.", "values": {"lines_allowed_by_symmetry": 36, "strongest_line_cm-1": 414, "strongest_line_percent_of_area": 30, "strongest_line_efficiency_1e-9_per_cm_per_sr": 150, "total_efficiency_1e-9_per_cm_per_sr": 490, "lines": [{"frequency_cm-1": 107, "symmetry": "Eg", "area_percent_of_strongest": 6, "kinetic_energy_and_motion": "S 60%, Al 40%"}, {"frequency_cm-1": 127, "symmetry": "Eg", "area_percent_of_strongest": 12, "kinetic_energy_and_motion": "S 52%, Al 48%"}, {"frequency_cm-1": 147, "symmetry": "B2g", "area_percent_of_strongest": 1, "kinetic_energy_and_motion": "S 55%, Al 45%"}, {"frequency_cm-1": 161, "symmetry": "B1g", "area_percent_of_strongest": 1, "kinetic_energy_and_motion": "S 65%, Al 35%"}, {"frequency_cm-1": 169, "symmetry": "A1g", "area_percent_of_strongest": 45, "kinetic_energy_and_motion": "Al 59%, S 41%"}, {"frequency_cm-1": 181, "symmetry": "Eg", "area_percent_of_strongest": 4, "kinetic_energy_and_motion": "S 60%, Al 40%"}, {"frequency_cm-1": 183, "symmetry": "Eg", "area_percent_of_strongest": 1, "kinetic_energy_and_motion": "S 64%, Al 36%"}, {"frequency_cm-1": 195, "symmetry": "B2g", "area_percent_of_strongest": 4, "kinetic_energy_and_motion": "S 100%"}, {"frequency_cm-1": 197, "symmetry": "Eg", "area_percent_of_strongest": "<1", "kinetic_energy_and_motion": "S 85%"}, {"frequency_cm-1": 199, "symmetry": "B1g", "area_percent_of_strongest": 3, "kinetic_energy_and_motion": "S 63%, Al 37%"}, {"frequency_cm-1": 204, "symmetry": "Eg", "area_percent_of_strongest": 3, "kinetic_energy_and_motion": "S 90%"}, {"frequency_cm-1": 213, "symmetry": "A1g", "area_percent_of_strongest": 2, "kinetic_energy_and_motion": "S 100%"}, {"frequency_cm-1": 239, "symmetry": "B2g", "area_percent_of_strongest": 1, "kinetic_energy_and_motion": "S 81%, Al 19%"}, {"frequency_cm-1": 242, "symmetry": "B1g", "area_percent_of_strongest": 2, "kinetic_energy_and_motion": "S 66%, Al 34%"}, {"frequency_cm-1": 254, "symmetry": "A1g", "area_percent_of_strongest": 31, "kinetic_energy_and_motion": "Al 64%, S 36%"}, {"frequency_cm-1": 255, "symmetry": "Eg", "area_percent_of_strongest": 13, "kinetic_energy_and_motion": "S 88%"}, {"frequency_cm-1": 266, "symmetry": "B1g", "area_percent_of_strongest": 3, "kinetic_energy_and_motion": "S 91%"}, {"frequency_cm-1": 290, "symmetry": "Eg", "area_percent_of_strongest": 4, "kinetic_energy_and_motion": "S 81%, Al 19%"}, {"frequency_cm-1": 293, "symmetry": "A1g", "area_percent_of_strongest": 5, "kinetic_energy_and_motion": "S 73%, Al 27%"}, {"frequency_cm-1": 304, "symmetry": "Eg", "area_percent_of_strongest": "<1", "kinetic_energy_and_motion": "S 61%, Al 39%; stretches Al–S"}, {"frequency_cm-1": 309, "symmetry": "A1g", "area_percent_of_strongest": 9, "kinetic_energy_and_motion": "S 77%, Al 23%"}, {"frequency_cm-1": 313, "symmetry": "A1g", "area_percent_of_strongest": 58, "kinetic_energy_and_motion": "S 73%, Al 27%"}, {"frequency_cm-1": 318, "symmetry": "Eg", "area_percent_of_strongest": 1, "kinetic_energy_and_motion": "S 80%, Al 20%"}, {"frequency_cm-1": 332, "symmetry": "B1g", "area_percent_of_strongest": 2, "kinetic_energy_and_motion": "S 90%"}, {"frequency_cm-1": 337, "symmetry": "B1g", "area_percent_of_strongest": "<1", "kinetic_energy_and_motion": "S 65%, Al 35%"}, {"frequency_cm-1": 346, "symmetry": "B2g", "area_percent_of_strongest": 5, "kinetic_energy_and_motion": "S 64%, Al 36%; stretches Al–S"}, {"frequency_cm-1": 347, "symmetry": "Eg", "area_percent_of_strongest": 1, "kinetic_energy_and_motion": "Al 53%, S 47%; stretches Al–S"}, {"frequency_cm-1": 407, "symmetry": "A1g", "area_percent_of_strongest": 1, "kinetic_energy_and_motion": "S 97%"}, {"frequency_cm-1": 410, "symmetry": "Eg", "area_percent_of_strongest": "<1", "kinetic_energy_and_motion": "Al 51%, S 49%; stretches Al–S"}, {"frequency_cm-1": 411, "symmetry": "B1g", "area_percent_of_strongest": "<1", "kinetic_energy_and_motion": "S 51%, Al 49%; stretches Al–S"}, {"frequency_cm-1": 414, "symmetry": "A1g", "area_percent_of_strongest": 100, "kinetic_energy_and_motion": "S 53%, Al 47%; stretches Al–S"}, {"frequency_cm-1": 414, "symmetry": "B1g", "area_percent_of_strongest": "<1", "kinetic_energy_and_motion": "S 71%, Al 29%; stretches Al–S"}, {"frequency_cm-1": 418, "symmetry": "Eg", "area_percent_of_strongest": 2, "kinetic_energy_and_motion": "S 52%, Al 48%; stretches Al–S"}, {"frequency_cm-1": 438, "symmetry": "Eg", "area_percent_of_strongest": 2, "kinetic_energy_and_motion": "Al 71%, S 29%; stretches Al–S"}, {"frequency_cm-1": 464, "symmetry": "B1g", "area_percent_of_strongest": 3, "kinetic_energy_and_motion": "Al 62%, S 38%; stretches Al–S"}, {"frequency_cm-1": 475, "symmetry": "A1g", "area_percent_of_strongest": "<1", "kinetic_energy_and_motion": "Al 51%, S 49%; stretches Al–S"}], "optical_modes_by_where_symmetry_allows_them": {"Raman": "9A1g + 9B1g + 4B2g + 14Eg", "infrared": "10A2u + 16Eu", "neither Raman nor infrared": "5A1u + 4A2g + 5B1u + 11B2u"}, "mean_electronic_permittivity": 5.51}, "structure": {"origin_choice": 2, "cell": {"a": 7.049, "c": 29.966}, "sites": [["Al", "8c", 0, 0, 0], ["Al", "8e", 0, 0.25, 0.2047], ["Al", "16h", 0, 0.0204, 0.6683], ["S", "16h", 0, 0.0072, 0.7496], ["S", "16h", 0, 0.013, 0.078], ["S", "16h", 0, 0.0192, 0.4131]], "relaxed_in": "r²SCAN", "starting_structure": "a calculated one from the Materials Project"}, "ground_state": {"method": "r²SCAN", "program": "dft", "energy_above_hull_meV_per_atom": 0, "magnetic_order": "none"}, "notes_on_the_results": {"notes": ["In the vibration at 414 cm⁻¹, with the largest move of an atom taken as 0.1 Å, the first-order changes of length include −0.10 to +0.12 Å for Al–S (2.27 to 2.51 Å long, and changing most at 2.33).", "For the three strongest lines, the sites with at least 15% of the kinetic energy are: Al3 (45%), S2 (31%) and S3 (20%) in the A1g line at 414 cm⁻¹; S2 (57%) and Al3 (27%) in the A1g line at 313 cm⁻¹; Al3 (45%) and S1 (22%) in the A1g line at 169 cm⁻¹. An element's sites are numbered in the structure's order.", "With a least direct gap of only 2.14 eV in r²SCAN, the Raman strengths are rough, and in our test a gap of 1.2 eV gave ZnO the wrong strongest line. They grow fast as a gap narrows, so any error in the gap shows in them, and a laser of 2.33 eV that is near the real gap, or above it, gives other strengths, by resonance.", "A separate calculation of its harmonic spectrum, by frozen waves, found no imaginary mode at its own wavevectors."]}, "run_times": {"this_property": ["r²SCAN DFPT Γ-point phonons, permittivity and Born charges with their ground state (40 atoms, 25 k-points, further k-points of its own for the field's response): 2.0 min on 16 vCPUs (AMD EPYC).", "r²SCAN DFPT Raman tensors and χ⁽²⁾ with their ground state (40 atoms, 4×4×4 k-mesh, further k-points of its own for the field's response): 2.5 min on 16 vCPUs (AMD EPYC).", "Together these used 71 vCPU-minutes."]}}